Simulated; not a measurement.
{"formula": "Ti2IrTe6", "space_group": "C2/m", "property": "Mössbauer parameters", "of": {"nucleus": "193Ir"}, "method": {"name": "r²SCAN+rVV10", "program": "dft", "known_error": "These runs use's own PAW data, which differ from the ground state's."}, "notes": ["Spin–orbit coupling is left out, which can move the gradients at and beside Ir and Te. In our tests it moved some heavy elements' by next to nothing, and Bi's in Bi₂Se₃ by over half."], "structure": {"cell": {"a": 17.195, "b": 3.797, "c": 8.069, "beta": 112.13}, "sites": [["Ti", "4i", 0.3446, 0, 0.6905], ["Ir", "2a", 0, 0, 0], ["Te", "4i", 0.1685, 0, 0.0784], ["Te", "4i", 0.1652, 0, 0.5678], ["Te", "4i", 0.4913, 0, 0.229]], "relaxed_in": "r²SCAN+rVV10", "starting_structure": "a calculated one from the Alexandria database"}, "values": {"sites": {"Ir": {"isomer_shift_mm_per_s": -1.02, "quadrupole_splitting_mm_per_s": 1.59, "Vzz_1e21_V_per_m2": 10.3, "asymmetry": 0.17, "Vzz_axis": "at 72° to its shortest bond (to Te)"}}}, "ground_state": {"method": "r²SCAN+rVV10", "program": "dft", "energy_above_hull_meV_per_atom": 45, "magnetic_order": "none"}, "notes_on_the_results": {"notes": ["The parameters are for atoms at rest. Velocities are for the γ ray of 73 keV. The splitting has the sign of eQVzz, for the ground level's tabulated quadrupole moment Q of +751 mb (Stone, IAEA, INDC(NDS)-0833, 2021).", "By Löwdin's projections in the DFT code, Ir's d orbitals hold 8.10 electrons, and dxy + dx²−y² − (dxz + dyz)/2 − dz² is 0.00, with z along the axis of Vzz. These counts move charge from anions to cations, so they compare only between sites with like neighbours, and to about 0.03 electron. A positive imbalance makes Vzz more positive, but uneven p orbitals, which aren't counted, often outweigh it.", "The isomer shift is against Ir metal, from the density at the nucleus by a straight line that is fitted to the measured shifts of 7 sites. So few sites make the known error itself unsure, and five of them are complex ions, which we calculated in salts of our own choice."]}, "run_times": {"this_property": ["r²SCAN+rVV10 single point with electric field gradients (9 atoms, 1,800 k-points): 87 s on 16 vCPUs (Intel Xeon).", "r²SCAN+rVV10 single point with electric field gradients on a coarser k-mesh as a check (9 atoms, 784 k-points): 2.3 min on 4 vCPUs (Intel Xeon).", "r²SCAN+rVV10 single point (9 atoms, 405 k-points): 24 s on 16 vCPUs (AMD EPYC).", "Together these used 39 vCPU-minutes."]}}